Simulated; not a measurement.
{"formula": "AgBi3O6", "space_group": "P2/m", "property": "band gap", "method": {"name": "HSE06, without phonons or spin–orbit coupling, but for the values that name the coupling", "program": "dft", "known_error": "In our tests on 80 compounds of Cu or Ag, HSE06 missed the measured gap by 0.35 eV on average, and was usually too narrow."}, "notes": ["The change that spin–orbit coupling makes to the gap is from HSE06 made self-consistent with it.", "Coordinates of k are in the reciprocal axes of the conventional cell."], "structure": {"cell": {"a": 3.955, "b": 5.677, "c": 6.953, "beta": 101.26}, "sites": [["Ag", "1a", 0, 0, 0], ["Bi", "1c", 0, 0, 0.5], ["Bi", "2n", 0.3827, 0.5, 0.2371], ["O", "2l", 0.5, 0.2672, 0.5], ["O", "4o", 0.0799, 0.243, 0.8051]], "relaxed_in": "r²SCAN", "starting_structure": "a calculated one, made by putting other elements into a structure from the Materials Project or the Crystallography Open Database and relaxing it with the learned potential PET-OMat"}, "values": {"band_gap_eV": 1.51, "gap_type": "indirect", "valence_top_at": "zone-boundary point k = (0.5, 0, −0.5)", "conduction_bottom_at": "zone-boundary point k = (0.5, 0.5, 0)", "least_direct_gap_eV": 1.65, "least_direct_gap_at": "zone-boundary point k = (0.5, 0.5, 0)", "band_gap_with_spin_orbit_eV": 1.48, "least_direct_gap_with_spin_orbit_eV": 1.61}, "ground_state": {"method": "r²SCAN", "program": "dft", "energy_above_hull_meV_per_atom": 49, "band_gap_eV": 0.79, "band_gap_with_spin_orbit_eV": 0.79, "magnetic_order": "none"}, "notes_on_the_results": {"notes": ["The coupling changes the ground state's gap, and its direct gaps on average, by so little that the bands are taken not to be inverted by it.", "The remaining notes are on the crystal's structure and ground state.", "The crystal's relaxation began in space group P-1 with 10 atoms in the primitive cell, and ended within 0.03 Å of the higher symmetry of space group P2/m.", "Another structure of this formula, one from Alexandria in space group P2_1/c, lies 11 meV per atom below the crystal."]}, "run_times": {"this_property": ["HSE06 single point with band energies, 2 runs (10 atoms): 16 s (84 k-points, bands at 9 k-points) and 28 s (112 k-points, bands at 7 k-points) on 16 vCPUs (AMD EPYC).", "HSE06+SOC single point with band energies (10 atoms, 84 k-points, bands at 3 k-points): 1.9 min on 16 vCPUs (AMD EPYC).", "Together these used 41 vCPU-minutes."]}}